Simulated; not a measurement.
{"series": "recombinative desorption, as the cover of the other sites changes (reaction: H* + H* → H₂(g); crystal: Si₀.₇₅Ge₀.₂₅; face: (001)-2×1; strain: that of growth on Si; at neighbouring atoms of two dimers in one row (Ge–H and Ge–H))", "what_changes": "the cover of the other sites", "about": "These values are gathered from the members' own records, and the series may have further members that aren't given here. A pair of members is compared in the methods that have both. The methods disagree on it if two put it in opposite orders, each by more than any stated margin, and it's otherwise too close to tell if one is within that margin. Signs are counted likewise. A percentage is null where the mean size is within the margin. Agreement between methods doesn't show that they're right.", "quantities": [{"quantity": "the barrier from the lowest earlier minimum on the surface to the saddle, in eV", "methods_and_checks": ["Plane-wave PAW DFT on slabs in the DFT code, with no zero-point terms. A learned potential proposed the structures, r²SCAN+rVV10 converged them, and any other method is a single point on those. This sort of step missed our check against measurements. Against 6 measured barriers to the desorption of H₂ from Si, Ge and diamond, and of HCl and HBr from Ge, with zero-point terms added and the lowest of our mechanisms for each, r²SCAN+rVV10 was off by 0.33 eV on average (15% of their mean size), and too high in 4. On the same structures the error was 0.34 eV (15%) in HSE06-D3(BJ), 0.43 eV (19%) in rev-vdW-DF2, 0.49 eV (21%) in RPBE. Of 8 differences over 0.3 eV between those cases, r²SCAN+rVV10 had the right sign in 8, and was off by 0.63 eV (39%) on average. Most of the references rest on desorption peaks with an assumed prefactor, and are uncertain by about 15%. The largest misses, on diamond, are each for one mechanism. RPBE has no dispersion term, so can put a state that dispersion binds, as it does a large adsorbed molecule, far too high. The methods' agreement is therefore also counted without it."], "members": [{"member": "H", "r²SCAN+rVV10": 1.69, "HSE06-D3(BJ)": 1.73, "rev-vdW-DF2": 1.35, "RPBE": 1.4}, {"member": "none", "r²SCAN+rVV10": 1.44, "HSE06-D3(BJ)": 1.5, "rev-vdW-DF2": 1.21, "RPBE": 1.24}], "agreement": {"margin": 0.03, "all methods but RPBE": {"on_each_member's_sign": {"agree": 2, "disagree": 0}, "on_each_pair's_order": {"agree": 1, "disagree": 0}}, "all methods": {"on_each_member's_sign": {"agree": 2, "disagree": 0}, "on_each_pair's_order": {"agree": 1, "disagree": 0}}, "HSE06-D3(BJ) against r²SCAN+rVV10": {"on_each_member's_sign": {"agree": 2, "disagree": 0}, "on_each_pair's_order": {"agree": 1, "disagree": 0}, "mean_difference": 0.05, "mean_absolute_difference_as_percent_of_the_mean_size": 3.2, "mean_absolute_difference_in_changes_between_members_as_percent_of_their_mean_size": 8.0}, "rev-vdW-DF2 against r²SCAN+rVV10": {"on_each_member's_sign": {"agree": 2, "disagree": 0}, "on_each_pair's_order": {"agree": 1, "disagree": 0}, "mean_difference": -0.285, "mean_absolute_difference_as_percent_of_the_mean_size": 18.2, "mean_absolute_difference_in_changes_between_members_as_percent_of_their_mean_size": 44.0}, "RPBE against r²SCAN+rVV10": {"on_each_member's_sign": {"agree": 2, "disagree": 0}, "on_each_pair's_order": {"agree": 1, "disagree": 0}, "mean_difference": -0.245, "mean_absolute_difference_as_percent_of_the_mean_size": 15.7, "mean_absolute_difference_in_changes_between_members_as_percent_of_their_mean_size": 36.0}}}, {"quantity": "the largest rise on the whole way from the reactants to the products, any desorption included, in eV", "methods_and_checks": ["Plane-wave PAW DFT on slabs in the DFT code, with no zero-point terms. A learned potential proposed the structures, r²SCAN+rVV10 converged them, and any other method is a single point on those. This sort of step missed our check against measurements. Against 6 measured barriers to the desorption of H₂ from Si, Ge and diamond, and of HCl and HBr from Ge, with zero-point terms added and the lowest of our mechanisms for each, r²SCAN+rVV10 was off by 0.33 eV on average (15% of their mean size), and too high in 4. On the same structures the error was 0.34 eV (15%) in HSE06-D3(BJ), 0.43 eV (19%) in rev-vdW-DF2, 0.49 eV (21%) in RPBE. Of 8 differences over 0.3 eV between those cases, r²SCAN+rVV10 had the right sign in 8, and was off by 0.63 eV (39%) on average. Most of the references rest on desorption peaks with an assumed prefactor, and are uncertain by about 15%. The largest misses, on diamond, are each for one mechanism. RPBE has no dispersion term, so can put a state that dispersion binds, as it does a large adsorbed molecule, far too high. The methods' agreement is therefore also counted without it."], "members": [{"member": "H", "r²SCAN+rVV10": 1.73, "HSE06-D3(BJ)": 1.79, "rev-vdW-DF2": 1.54, "RPBE": 1.42}, {"member": "none", "r²SCAN+rVV10": 1.44, "HSE06-D3(BJ)": 1.5, "rev-vdW-DF2": 1.21, "RPBE": 1.24}], "agreement": {"margin": 0.03, "all methods but RPBE": {"on_each_member's_sign": {"agree": 2, "disagree": 0}, "on_each_pair's_order": {"agree": 1, "disagree": 0}}, "all methods": {"on_each_member's_sign": {"agree": 2, "disagree": 0}, "on_each_pair's_order": {"agree": 1, "disagree": 0}}, "HSE06-D3(BJ) against r²SCAN+rVV10": {"on_each_member's_sign": {"agree": 2, "disagree": 0}, "on_each_pair's_order": {"agree": 1, "disagree": 0}, "mean_difference": 0.06, "mean_absolute_difference_as_percent_of_the_mean_size": 3.8, "mean_absolute_difference_in_changes_between_members_as_percent_of_their_mean_size": 0.0}, "rev-vdW-DF2 against r²SCAN+rVV10": {"on_each_member's_sign": {"agree": 2, "disagree": 0}, "on_each_pair's_order": {"agree": 1, "disagree": 0}, "mean_difference": -0.21, "mean_absolute_difference_as_percent_of_the_mean_size": 13.2, "mean_absolute_difference_in_changes_between_members_as_percent_of_their_mean_size": 13.8}, "RPBE against r²SCAN+rVV10": {"on_each_member's_sign": {"agree": 2, "disagree": 0}, "on_each_pair's_order": {"agree": 1, "disagree": 0}, "mean_difference": -0.255, "mean_absolute_difference_as_percent_of_the_mean_size": 16.1, "mean_absolute_difference_in_changes_between_members_as_percent_of_their_mean_size": 37.9}}}, {"quantity": "the reaction energy, in eV", "methods_and_checks": ["Plane-wave PAW DFT on slabs in the DFT code, with no zero-point terms. A learned potential proposed the structures, r²SCAN+rVV10 converged them, and any other method is a single point on those. This sort of step missed our check against measurements. Against 6 measured barriers to the desorption of H₂ from Si, Ge and diamond, and of HCl and HBr from Ge, with zero-point terms added and the lowest of our mechanisms for each, r²SCAN+rVV10 was off by 0.33 eV on average (15% of their mean size), and too high in 4. On the same structures the error was 0.34 eV (15%) in HSE06-D3(BJ), 0.43 eV (19%) in rev-vdW-DF2, 0.49 eV (21%) in RPBE. Of 8 differences over 0.3 eV between those cases, r²SCAN+rVV10 had the right sign in 8, and was off by 0.63 eV (39%) on average. Most of the references rest on desorption peaks with an assumed prefactor, and are uncertain by about 15%. The largest misses, on diamond, are each for one mechanism. RPBE has no dispersion term, so can put a state that dispersion binds, as it does a large adsorbed molecule, far too high. The methods' agreement is therefore also counted without it."], "members": [{"member": "H", "r²SCAN+rVV10": 1.73, "HSE06-D3(BJ)": 1.79, "rev-vdW-DF2": 1.54, "RPBE": 1.4}, {"member": "none", "r²SCAN+rVV10": 1.02, "HSE06-D3(BJ)": 0.96, "rev-vdW-DF2": 0.68, "RPBE": 0.5}], "agreement": {"margin": 0.03, "all methods but RPBE": {"on_each_member's_sign": {"agree": 2, "disagree": 0}, "on_each_pair's_order": {"agree": 1, "disagree": 0}}, "all methods": {"on_each_member's_sign": {"agree": 2, "disagree": 0}, "on_each_pair's_order": {"agree": 1, "disagree": 0}}, "HSE06-D3(BJ) against r²SCAN+rVV10": {"on_each_member's_sign": {"agree": 2, "disagree": 0}, "on_each_pair's_order": {"agree": 1, "disagree": 0}, "mean_difference": 0.0, "mean_absolute_difference_as_percent_of_the_mean_size": 4.4, "mean_absolute_difference_in_changes_between_members_as_percent_of_their_mean_size": 16.9}, "rev-vdW-DF2 against r²SCAN+rVV10": {"on_each_member's_sign": {"agree": 2, "disagree": 0}, "on_each_pair's_order": {"agree": 1, "disagree": 0}, "mean_difference": -0.265, "mean_absolute_difference_as_percent_of_the_mean_size": 19.3, "mean_absolute_difference_in_changes_between_members_as_percent_of_their_mean_size": 21.1}, "RPBE against r²SCAN+rVV10": {"on_each_member's_sign": {"agree": 2, "disagree": 0}, "on_each_pair's_order": {"agree": 1, "disagree": 0}, "mean_difference": -0.425, "mean_absolute_difference_as_percent_of_the_mean_size": 30.9, "mean_absolute_difference_in_changes_between_members_as_percent_of_their_mean_size": 26.8}}}]}